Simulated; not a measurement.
{"formula": "Pb3SnTe4", "space_group": "Pm-3m", "property": "surface energy and band edges", "of": {"face": "(2 1 0)", "terminations": ["Pb2Te2, with PbSnTe2 at 1.44 Å beneath it as cut", "PbSnTe2, with Pb2Te2 at 1.44 Å beneath it as cut"]}, "method": {"name": "r²SCAN+rVV10 on a slab, with HSE06 for the band edges that are marked so", "program": "dft", "known_error": "In our tests on ten faces, ionisation energies were on average 0.4 eV off in HSE06 and 0.8 in r²SCAN, and up to 1.1 and 1.7 too low (MgO), and seven faces' affinities 0.3 and 0.4 eV off on average, and up to 0.9 and 1.2; the surface energy is untested."}, "notes": ["The cut breaks 9.7 Pb–Te (3.23 Å) and 3.2 Sn–Te (3.23 Å) bonds per nm², for the two new faces together.", "The slab's two sides differ, so its energy and stress are their means, and any pair of numbers is in the order of the terminations.", "The slab is bare and stoichiometric. A learned potential (PET-OMat) chose its cut and starting positions, from which r²SCAN+rVV10 relaxed it, with its middle held. A reconstruction may have been missed.", "The remaining notes are on the crystal's structure and ground state.", "Without spin–orbit coupling, the gap in r²SCAN+rVV10 of a compound of Pb, Bi or Po can be far wider than the real one, as it is in PbTe and Bi₂Te₃.", "With spin–orbit coupling a gap in r²SCAN+rVV10 is usually too narrow, so it needn't be nearer the real one than the gap without."], "caution": "Some of these results are doubtful; see the notes after them.", "structure": {"cell": {"a": 6.454}, "sites": [["Pb", "3c", 0, 0.5, 0.5], ["Sn", "1a", 0, 0, 0], ["Te", "1b", 0.5, 0.5, 0.5], ["Te", "3d", 0.5, 0, 0]], "relaxed_in": "r²SCAN+rVV10", "starting_structure": "an ordered model of a disordered alloy, made by putting other elements into a structure from the Materials Project or the Crystallography Open Database and relaxing it with the learned potential PET-OMat", "slab": {"atoms": 48, "thickness_A": 17.3, "surface_cell": {"a": 6.45, "b": 14.43, "gamma": 90.0}}}, "values": {"mean_surface_energy_J_per_m2": 0.41, "ionisation_energy_eV": [3.92, 4.02], "electron_affinity_eV": [3.72, 3.82], "ionisation_energy_hse06_eV": [4.0, 4.09], "electron_affinity_hse06_eV": [3.64, 3.73], "mean_tensile_surface_stress_averaged_over_directions_N_per_m": 0.1, "outer_atoms_move_out_from_slab_middle_A": [{"Pb": -0.24, "Te": 0.01}, {"Pb": -0.23, "Sn": -0.34, "Te": -0.03}]}, "ground_state": {"method": "r²SCAN+rVV10", "program": "dft", "energy_above_hull_meV_per_atom": 5, "magnetic_order": "none"}, "notes_on_the_results": {"notes": ["The values leave out spin–orbit coupling, which takes the crystal's gap from 0.20 to 0.00 eV, and can move both band edges. If it inverts the bands, the real face may have states that cross the gap.", "Another cut of this face gives 0.44 J/m², as the mean of its two sides."]}, "run_times": {"this_property": ["The learned potential PET-OMat, first guess at the structure, which DFT may not use (8 atoms): 8 s on 4 vCPUs (Intel Xeon).", "The learned potential PET-OMat, screening and relaxations of candidate slabs, 3 runs (at most 128 atoms): from 29 s (1 face) to 84 s (7 faces) on 16 vCPUs, summing to 2.5 min.", "r²SCAN+rVV10 single point, 12 runs (cell with vacuum): from 13 s (24 atoms, 25 k-points) to 61 s (48 atoms, 10 k-points) on 16 vCPUs (AMD EPYC), summing to 7.6 min.", "r²SCAN+rVV10 single point, 6 runs: from 9 s (8 atoms, 160 k-points) to 37 s (24 atoms, 6 k-points, cell with vacuum) on 4 vCPUs (AMD EPYC), summing to 98 s.", "r²SCAN+rVV10 relaxation in a fixed cell, 8 runs (cell with vacuum): from 13 s (16 atoms, 16 k-points, 4 steps) to 79 s (48 atoms, 8 k-points, 5 steps) on 16 vCPUs (AMD EPYC), summing to 6.5 min.", "r²SCAN+rVV10 single point with band energies, 4 runs (cell with vacuum): from 23 s (24 atoms, 25 k-points, bands at 10 k-points) to 3.7 min (48 atoms, 10 k-points, bands at 14 k-points) on 16 vCPUs, summing to 7.5 min.", "r²SCAN+rVV10 single point with band energies, 2 runs (8 atoms, bands at 1 k-point): 6 s (5×5×5 k-mesh) and 7 s (54 k-points) on 4 vCPUs (AMD EPYC).", "HSE06 single point with band energies, 4 runs (8 atoms, 54 k-points): from 15 s to 27 s (both of those: bands at 2 k-points) on 16 vCPUs (AMD EPYC), summing to 85 s.", "HSE06 single point, 4 runs (cell with vacuum): from 2.2 min (16 atoms, 9 k-points) to 39 min (32 atoms, 6 k-points) on 16 vCPUs (AMD EPYC), summing to 86 min.", "Together these used 30 vCPU-hours.", "These runs were for 4 cuts of its faces together."]}}